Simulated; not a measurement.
{"formula": "LaCeBr6", "space_group": "P-6", "property": "Bader charges", "method": {"name": "r²SCAN+U (U = 1 eV on Ce), with Bader's analysis of the density", "program": "our DFT code", "known_error": "In our tests on over 100 crystals, our DFT code's and VASP's mean charges of an element differed by 0.01 e in the median, and by about 0.3 e at most, in perchlorates, where our DFT code's match a calculation with all the electrons."}, "notes": ["A Bader charge is not an oxidation state: in a salt it's usually smaller, and in an alloy it also counts how the atoms share the space.", "Our own script averages the atoms' charges, and gives any maximum of the density on a bond between two like atoms of a non-metal or metalloid to those atoms.", "The remaining notes are on the crystal's structure and ground state.", "In our tests on UO₂, CeO₂ and CeF₃, the gap in r²SCAN+U was about 1 to 3 eV too narrow (against the measured gaps in Chen and Kaltsoyannis, J. Phys. Chem. C 126, 11426, 2022; Lukens et al., Chemical Science, 2023; and Itoh et al., Journal of Luminescence, 2009).", "r²SCAN+U can choose the wrong magnetic order, or give one to a crystal that really has none."], "caution": "The crystal's structure or ground state is in some doubt; see the notes after the results.", "structure": {"cell": {"a": 8.078, "c": 4.472}, "sites": [["La", "1a", 0, 0, 0], ["Ce", "1d", "1/3", "2/3", 0.5], ["Br", "3j", 0.0565, 0.4224, 0], ["Br", "3k", 0.2797, 0.2469, 0.5]], "relaxed_in": "r²SCAN+U (U = 1 eV on Ce)", "starting_structure": "a calculated one from the Open Quantum Materials Database"}, "values": {"mean_charges_e": {"La": 2.03, "Ce": 2.02, "Br": -0.68}, "mean_basin_volumes_Å3": {"La": 20.9, "Ce": 20.3, "Br": 33.5}}, "ground_state": {"method": "r²SCAN+U", "program": "our DFT code", "energy_above_hull_meV_per_atom": 0, "magnetic_order": "ferromagnetic", "kind_of_order_is_decided_in_this_method": false}, "notes_on_the_results": {"notes": ["The basins leave out 4% of the cell, where the density is under 0.001 electrons per bohr³.", "The remaining notes are on the crystal's structure and ground state.", "The magnetic order is undecided, since the lowest states are too close to rank with confidence.", "The gap depends on the order: in r²SCAN+U and on the same k-points, another state, with opposed spins and no net moment, has a gap that is 0.07 eV wider."]}, "run_times": {"this_property": ["Our DFT code, r²SCAN+U single point with Bader charges (8 atoms, 162 k-points, spin-polarised): 3.4 min on 4 vCPUs (Intel Xeon)."]}}